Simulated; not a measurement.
{"formula": "Ti2FeRh", "space_group": "Fm-3m", "property": "orbital make-up of the electronic states", "method": {"name": "r²SCAN, with Löwdin's projections of the states", "program": "our DFT code", "known_error": "In our tests on 61 crystals, our DFT code and VASP agreed within 0.05 eV on a centre and 1 point on a share nine times in ten, but another choice of orbitals often changes a share by 10 to 60% of itself, and typically moves a centre by 0.1 eV, or by 0.3 for an early metal's d and 0.7 for a metal's p."}, "notes": ["Our DFT code projects the states on free atoms' orbitals, made orthogonal by Löwdin's method, and our own script averages over energy, so counts and shares are approximate.", "A shell's centre is the mean energy of the middle 80% of its filled states, over all its element's atoms, and its marks are the means around their 10% and 90% points. Its count includes its share of the bonds, so a formally empty shell has one too.", "Energies are from the Fermi level, and states are counted down to −12 eV, or −17 for Ti 3d. A shell may have gaps between its marks, so its centre is a mean and needn't be a level. Weight in a distant band can pull a mark far out, and the centre too.", "Densities of states are of both spins, and are converged to about 5%, except beside narrow peaks and in dips. Those at the Fermi level are averaged over about 0.1 eV, so beside a steep edge they take in its tail.", "The rest of the states lies in shells that aren't named, such as most elements' outer s, or in no orbital, as between the atoms. Most metals' empty p shells aren't projected on, so their neighbours' counts and shares take in part of that weight.", "The remaining notes are on the crystal's structure and ground state.", "r²SCAN puts the magnetic metals Cr, Fe and Co too low in energy beside many of their compounds, so one that has been made can seem unstable, most of all where that element is among its competing phases.", "r²SCAN can give a metal moments that are too large, or that the real one lacks, and can choose the wrong order."], "values": {"filled_shells": {"Ti 3d": {"electrons_per_atom": 2.8, "centre_eV": -2.45, "lower_mark_eV": -4.5, "upper_mark_eV": -0.7}, "Fe 3d": {"electrons_per_atom": 6.9, "centre_eV": -2.05, "lower_mark_eV": -3.8, "upper_mark_eV": -0.8}, "Rh 4d": {"electrons_per_atom": 8.2, "centre_eV": -3.8, "lower_mark_eV": -4.7, "upper_mark_eV": -2.1}}, "states_at_the_fermi_level_per_eV_per_atom": 0.59, "mean_states_per_eV_per_atom_in_ranges_from_the_fermi_level": {"−1.5 to 0 eV": 0.88, "−0.3 to 0 eV": 0.48, "0 to 0.3 eV": 0.69, "0 to 1.5 eV": 1.35}, "shares_at_the_fermi_level_percent": {"Ti 3d": 52, "Fe 3d": 17, "Rh 4d": 11, "the rest": 21}, "states_at_the_fermi_level_per_eV_per_atom_of_its_element": {"Ti 3d": 0.61, "Fe 3d": 0.4, "Rh 4d": 0.25}}, "structure": {"cell": {"a": 6.094}, "sites": [["Ti", "8c", 0.25, 0.25, 0.25], ["Fe", "4a", 0, 0, 0], ["Rh", "4b", 0.5, 0.5, 0.5]], "relaxed_in": "r²SCAN", "starting_structure": "a calculated one from the Alexandria database"}, "ground_state": {"method": "r²SCAN", "program": "our DFT code", "energy_above_hull_meV_per_atom": 34, "magnetic_order": "ferromagnetic"}, "notes_on_the_results": {"notes": ["Within 1.5 eV of the Fermi level the density of states, per eV and atom and averaged over about 0.1 eV, is highest (1.86) at +0.80 eV. Within 1.5 eV of the Fermi level it is lowest (0.37) at −0.35 eV.", "The remaining notes are on the crystal's structure and ground state.", "The crystal lies 34 meV per atom above another structure of this formula, one from Alexandria in space group P4/mmm."]}, "run_times": {"this_property": ["Our DFT code, r²SCAN single point with density of states (4 atoms, 10×10×10 k-mesh, 19×19×19 k-mesh for the density of states, spin-polarised): 35 s on 4 vCPUs (Intel Xeon)."]}}